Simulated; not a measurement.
{"formula": "SiCH2Cl3", "space_group": "P2_1/c", "property": "Bader charges", "method": {"name": "r²SCAN+rVV10, with Bader's analysis of the density", "program": "our DFT code", "known_error": "In our tests on over 100 crystals, our DFT code's and VASP's mean charges of an element differed by 0.01 e in the median, and by about 0.3 e at most, in perchlorates, where our DFT code's match a calculation with all the electrons."}, "notes": ["A Bader charge is not an oxidation state: in a salt it's usually smaller, and in an alloy it also counts how the atoms share the space.", "Our own script averages the atoms' charges, and gives any maximum of the density on a bond between two like atoms of a non-metal or metalloid to those atoms.", "The remaining notes are on the crystal's structure and ground state.", "In a crystal of molecules, the gap in r²SCAN+rVV10 was typically 35 to 45% narrower than by G₀W₀ in our tests."], "structure": {"cell": {"a": 6.087, "b": 9.312, "c": 11.007, "beta": 122.64}, "sites": [["Si", "4e", 0.1979, 0.1592, 0.3415], ["C", "4e", 0.3637, 0.0199, 0.4831], ["H", "4e", 0.2355, 0.5743, 0.9468], ["H", "4e", 0.3736, 0.0603, 0.5795], ["Cl", "4e", 0.1646, 0.6989, 0.1981], ["Cl", "4e", 0.1603, 0.0967, 0.1538], ["Cl", "4e", 0.4033, 0.1534, 0.9019]], "relaxed_in": "r²SCAN+rVV10", "starting_structure": "a measured one from the Crystallography Open Database"}, "values": {"mean_charges_e": {"Si": 2.96, "C": -0.77, "H": 0.06, "Cl": -0.77}, "mean_basin_volumes_Å3": {"Si": 4.5, "C": 12.0, "H": 7.3, "Cl": 33.0}}, "ground_state": {"method": "r²SCAN+rVV10", "program": "our DFT code", "energy_above_hull_meV_per_atom": 8, "magnetic_order": "none"}, "run_times": {"this_property": ["Our DFT code, r²SCAN+rVV10 single point with Bader charges (28 atoms, 72 k-points): 17 s on 16 vCPUs (AMD EPYC)."]}}